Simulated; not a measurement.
{"formula": "Ca2Ni3Ga9", "space_group": "C2/c", "property": "electric field gradients and quadrupole couplings", "method": {"name": "r²SCAN", "program": "our DFT code", "known_error": "In our tests on 74 crystals, 83 quadrupole couplings of various elements lay typically 10% from the measured ones, and within 25% four times in five, though small ones can be far off."}, "notes": ["The gradients are for atoms at rest. Vzz is the tensor's principal value of largest size. A coupling is the size of eQVzz/h, for the isotope's tabulated quadrupole moment Q (Stone, IAEA, INDC(NDS)-0833, 2021). A site's number counts its element's sites in the structure's order."], "caution": "Some of these results are doubtful; see the notes after them.", "structure": {"cell": {"a": 12.763, "b": 7.352, "c": 10.339, "beta": 114.54}, "sites": [["Ca", "8f", 0.1674, 0.0836, 0.2506], ["Ni", "4c", 0.25, 0.25, 0], ["Ni", "8f", 0.0839, 0.2475, 0.5004], ["Ga", "4e", 0, 0.3732, 0.25], ["Ga", "8f", 0.0604, 0.0837, 0.9303], ["Ga", "8f", 0.1034, 0.4161, 0.0596], ["Ga", "8f", 0.1048, 0.3126, 0.7489], ["Ga", "8f", 0.2259, 0.4172, 0.4293]], "relaxed_in": "r²SCAN", "starting_structure": "a calculated one from the Alexandria database"}, "values": {"sites": {"Ca": {"Vzz_1e21_V_per_m2": 0.42, "asymmetry": 0.13, "isotope": "43Ca", "quadrupole_coupling_size_MHz": 0.411, "highest_NQR_line_MHz": 0.088}, "Ni1": {"Vzz_1e21_V_per_m2": 1.92, "asymmetry": 0.2, "isotope": "61Ni", "quadrupole_coupling_size_MHz": 7.53, "highest_NQR_line_MHz": 3.79}, "Ni2": {"Vzz_1e21_V_per_m2": 1.56, "asymmetry": 0.37, "isotope": "61Ni", "quadrupole_coupling_size_MHz": 6.1, "highest_NQR_line_MHz": 3.12}, "Ga1": {"Vzz_1e21_V_per_m2": 3.97, "asymmetry": 0.24, "Vzz_axis": "at 85° to its shortest bond (to Ni)", "isotope": "69Ga", "quadrupole_coupling_size_MHz": 16.4, "highest_NQR_line_MHz": 8.29}, "Ga2": {"Vzz_1e21_V_per_m2": 6.06, "asymmetry": 0.05, "Vzz_axis": "at 67° to its shortest bond (to Ni)", "isotope": "69Ga", "quadrupole_coupling_size_MHz": 25.1, "highest_NQR_line_MHz": 12.5}, "Ga3": {"Vzz_1e21_V_per_m2": 9.73, "asymmetry": 0.05, "Vzz_axis": "at 73° to its shortest bond (to Ni)", "isotope": "69Ga", "quadrupole_coupling_size_MHz": 40.2, "highest_NQR_line_MHz": 20.1}, "Ga4": {"Vzz_1e21_V_per_m2": 4.23, "asymmetry": 0.36, "Vzz_axis": "at 88° to its shortest bond (to Ni)", "isotope": "69Ga", "quadrupole_coupling_size_MHz": 17.5, "highest_NQR_line_MHz": 8.94}, "Ga5": {"Vzz_1e21_V_per_m2": 5.3, "asymmetry": 0.08, "Vzz_axis": "at 65° to its shortest bond (to Ni)", "isotope": "69Ga", "quadrupole_coupling_size_MHz": 21.9, "highest_NQR_line_MHz": 11.0}}}, "ground_state": {"method": "r²SCAN", "program": "our DFT code", "energy_above_hull_meV_per_atom": 46, "magnetic_order": "none"}, "notes_on_the_results": {"notes": ["By Löwdin's projections, Ga2's p orbital along the axis of Vzz holds 0.67 electrons, and the two across it 0.80 each on average; Ga3's p orbital along the axis of Vzz holds 0.57 electrons, and the two across it 0.80 each on average; Ga5's p orbital along the axis of Vzz holds 0.68 electrons, and the two across it 0.80 each on average. These counts move charge from anions to cations, so they compare only between sites with like neighbours, and to about 0.03 electron. In our tests such counts followed large changes of a gradient, but not always those of about 10%.", "The gradient at Ni1 and Ni2 is less sure than the known error says. In our repeats of gradients over 0.3 × 10²¹ V/m² that passed our other checks, our DFT code's and VASP's sizes differed by over a quarter at 17 of 48 sites of Ni and 12 of 44 of Ir, against 4% of all others.", "At Ca, Ni1 and Ni2, a coarser mesh of k-points may change the gradient by up to a quarter, or by 0.04 × 10²¹ V/m² where it is small."]}, "run_times": {"this_property": ["Our DFT code, r²SCAN single point with electric field gradients, 2 runs (28 atoms): 51 s (144 k-points) and 85 s (240 k-points) on 16 vCPUs (Intel Xeon).", "Our DFT code, r²SCAN single point (28 atoms, 192 k-points): 1.7 min on 16 vCPUs (Intel Xeon).", "Together these used 63 vCPU-minutes."]}}